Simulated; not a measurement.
{"material": "amorphous SiO₂/largely crystalline HfO₂ with an oxide layer of 75% Sn and 25% Li", "family": "dipole layers between amorphous silica and largely crystalline hafnia", "design": {"dopant": "Sn", "codopant": "Li", "share": 25}, "added_cations_1e14_per_cm2": {"Li": 1.81, "Sn": 5.44}, "method": "Learned potentials made this structure. NEP89 quenched the two films, and PET-MAD relaxed them, and then, with every mass set to 25 u, melted the middle of the stack at 5000 K, held it at 3200 K for 4.5 ps, cooled it to 1400 K in 9 ps and then to 100 K, and relaxed it. r²SCAN at 500 eV (PAW, Γ point, dipole correction) then relaxed it for up to 12 steps, towards 0.12 eV/Å. Atoms tagged 0 stayed where the potentials put them, and those tagged 2 moved as one body. The undoped stacks' and crystalline oxides' values were calculated beforehand in the DFT code, with the same PAW files. A threshold shift is the vacuum step of a blank, which is the same stack with a layer of HfO₂, less this stack's.", "check_against_measurements": "This method missed its check: for six elements, differences between mean shifts were 0.32 V off, where 0.25 was allowed and predicting no change gives 0.44. That supports a large change's direction, and not its size. The other quantities are unchecked. No measured shift was compared for Li. No measured shift was compared for Sn.", "limits": "There is no silicon channel, gate metal or fixed charge, and the layer was put at the interface by hand. The potentials have no explicit long-range electrostatics. PET-MAD's energies favour large dipoles more than r²SCAN's do, so it probably exaggerates differences between layers. The slab's free faces can set its gap. The melt's height is fixed by an assumed volume for each oxide, which the added thickness mostly repeats.", "note": "This is one small glass. Its step scatters from glass to glass by 0.6 to 1.2 V, depending on the layer, so only the mean of many is a prediction. A state's shares are as the DFT code divides it among the atoms, and another division would give other shares.", "zero_of_the_shifts": "The blank only adds HfO₂ to HfO₂, which should shift nothing, yet its vacuum step lies 0.26 ± 0.05 V from that of the stack with no layer, for an unknown cause. So the zero of these shifts is unsure by about that much, and those from the blank were mostly more negative than the measured ones.", "threshold_shift_of_all_cells_V": {"mean": -0.307, "standard_error": 0.076, "cells": 122, "mean_from_the_stack_with_no_layer": -0.059}, "r2SCAN": {"vacuum_step_hafnia_less_silica_eV": -1.37, "slab_gap_eV": 2.963, "highest_filled_state_shares": {"Si": 0.02, "O": 0.95, "Hf": 0.02, "Sn": 0.01, "Li": 0.0}, "lowest_empty_state_shares": {"Si": 0.04, "O": 0.58, "Hf": 0.03, "Sn": 0.34, "Li": 0.01}, "threshold_shift_V": -0.324, "largest_force_left_eV_per_angstrom": 0.055, "dopants": {"Li": {"effective_coordination_number": 3.33, "oxygen_bond_angstrom": 1.945, "share_of_its_oxygens_on_Si": 0.71, "share_of_its_oxygens_on_Hf": 0.43}, "Sn": {"effective_coordination_number": 4.89, "oxygen_bond_angstrom": 2.012, "share_of_its_oxygens_on_Si": 0.42, "share_of_its_oxygens_on_Hf": 0.65}}, "Si_O_Si_bridges": 39, "oxygens_on_one_Si": 19, "O_O_bonds": 0}, "structure_from_the_learned_potentials": {"cell_angstrom": [10.5, 10.5, 29.0], "elements": "Si O O O O O Si O O O O O Si Si O Si O O O Si O O O Si O Si Si Si O O Si Si O Si Si Si O O O Si Si O Si O O Si O O O O O Si O Si O O O O Si O Si O Si O O O O O O O O O O O O O O O Hf Hf O O O O O Hf Hf Hf Hf O O O O O O O Hf O Hf Hf O Hf O Hf Hf O O O O O Hf O O O O O O Hf O O O Hf O O Hf Hf O Hf O O Hf O Hf Hf O Hf O O O O O O Hf Hf Sn Li O Sn O O O O O O O O Sn O O Sn Sn O Li O Sn", "tags": "110111110011111110000100100001110110001000001000001010101010001011100111111222121221212111212211212222212221112112122112121111122212212211122211111111111111111111111", "positions_angstrom": [[9.497, 2.765, 11.526], [2.912, 0.265, 18.26], [5.498, 1.942, 7.866], [6.058, 8.443, 9.483], [9.642, 0.387, 13.022], [2.664, 6.535, 10.934], [1.976, 6.347, 9.459], [1.093, 8.189, 12.461], [8.62, 5.064, 6.767], [3.021, 6.167, 8.073], [3.488, 7.66, 13.278], [9.152, 4.076, 10.691], [5.813, 9.415, 10.751], [10.227, 3.335, 14.289], [6.639, 0.28, 10.661], [4.661, 0.889, 13.972], [7.552, 1.52, 16.24], [2.45, 4.68, 5.864], [6.457, 4.384, 8.096], [3.416, 8.642, 6.328], [3.221, 0.674, 7.506], [8.502, 5.969, 9.132], [1.993, 8.897, 7.124], [6.089, 3.212, 7.044], [9.014, 4.398, 14.279], [8.752, 9.887, 7.389], [2.376, 6.126, 6.558], [6.188, 8.374, 7.879], [5.011, 3.895, 6.041], [3.771, 1.596, 9.973], [2.207, 7.045, 12.452], [7.812, 9.188, 18.687], [9.232, 0.253, 6.089], [9.687, 5.468, 10.141], [1.446, 5.572, 14.97], [0.744, 7.982, 7.65], [3.233, 3.182, 7.859], [9.786, 8.64, 7.561], [1.13, 7.725, 9.199], [7.53, 5.58, 7.883], [8.826, 3.444, 6.668], [0.48, 1.343, 7.707], [0.002, 1.269, 6.147], [3.533, 9.895, 5.297], [0.729, 5.271, 9.547], [3.462, 3.5, 6.26], [7.404, 2.807, 6.197], [4.726, 8.61, 7.261], [8.807, 0.345, 8.708], [3.287, 2.171, 5.353], [6.254, 0.788, 13.585], [3.953, 1.818, 8.408], [1.854, 0.292, 11.254], [2.821, 0.724, 5.9], [6.798, 5.995, 12.684], [9.991, 2.781, 5.74], [8.045, 2.261, 12.062], [9.069, 2.975, 8.21], [3.733, 8.472, 14.715], [6.768, 6.92, 7.461], [9.789, 1.638, 8.767], [0.836, 6.633, 6.72], [3.423, 0.627, 11.245], [7.237, 9.408, 7.215], [4.238, 9.719, 11.006], [10.124, 1.748, 10.36], [0.057, 3.039, 12.699], [3.229, 7.18, 5.647], [1.272, 0.677, 5.386], [9.697, 6.501, 11.37], [0.335, 1.468, 17.842], [6.442, 8.652, 12.088], [4.308, 6.871, 17.835], [7.364, 6.336, 16.353], [6.612, 9.869, 19.509], [10.116, 5.368, 23.653], [2.058, 5.374, 23.693], [7.626, 3.626, 21.885], [2.795, 8.721, 17.995], [0.91, 0.119, 23.273], [4.808, 9.384, 17.588], [10.153, 3.618, 21.696], [2.06, 8.868, 23.693], [1.743, 6.914, 18.567], [4.86, 5.38, 23.634], [10.333, 0.332, 19.606], [3.491, 8.873, 22.158], [2.239, 2.138, 18.537], [7.816, 5.426, 18.322], [0.933, 9.13, 19.168], [4.862, 1.88, 23.636], [8.918, 8.734, 19.954], [10.152, 7.12, 21.697], [4.901, 7.125, 21.676], [8.966, 1.881, 20.119], [6.278, 3.878, 14.83], [8.744, 5.376, 22.181], [8.912, 9.132, 11.402], [8.743, 1.876, 22.18], [0.911, 7.121, 23.275], [7.629, 7.128, 21.885], [6.151, 0.128, 23.268], [4.86, 8.878, 23.632], [10.466, 7.305, 19.512], [0.912, 3.62, 23.275], [2.372, 0.12, 21.875], [4.9, 3.623, 21.68], [9.398, 6.973, 17.896], [1.291, 4.086, 18.596], [3.795, 5.316, 19.9], [6.153, 3.627, 23.268], [9.281, 5.434, 20.01], [6.417, 5.25, 19.913], [7.3, 5.378, 23.697], [6.211, 4.246, 17.703], [2.375, 3.623, 21.878], [10.116, 8.876, 23.652], [10.077, 3.487, 19.53], [2.743, 5.617, 15.934], [2.062, 1.87, 23.692], [3.704, 3.529, 17.892], [6.153, 7.128, 23.265], [1.083, 1.901, 20.125], [6.865, 7.491, 18.75], [5.168, 6.905, 19.715], [5.155, 3.594, 19.412], [5.209, 7.788, 15.005], [3.492, 1.873, 22.161], [7.303, 1.879, 23.703], [7.625, 0.13, 21.886], [6.011, 2.612, 16.43], [7.3, 8.879, 23.698], [3.491, 5.375, 22.16], [9.342, 7.803, 15.965], [2.372, 7.123, 21.873], [8.743, 8.879, 22.179], [8.896, 3.846, 17.995], [0.981, 4.033, 15.022], [3.772, 1.974, 20.045], [4.899, 0.126, 21.679], [10.12, 1.87, 23.649], [10.151, 0.116, 21.694], [7.736, 0.3, 12.334], [4.844, 0.173, 19.299], [8.163, 7.419, 12.174], [5.377, 7.283, 13.028], [10.042, 1.974, 15.057], [2.762, 5.331, 17.888], [3.929, 1.411, 12.584], [10.06, 9.582, 15.899], [5.695, 1.829, 18.45], [2.742, 8.448, 15.981], [4.558, 1.787, 15.295], [8.854, 10.455, 18.282], [3.937, 9.984, 14.242], [0.33, 6.626, 15.475], [5.923, 7.877, 16.831], [7.633, 8.928, 16.987], [3.86, 8.709, 19.94], [0.284, 9.841, 11.9], [7.406, 5.447, 14.516], [1.767, 5.808, 13.375], [6.648, 2.827, 13.257], [8.396, 7.428, 14.184], [9.386, 0.86, 16.483]]}, "structure_after_r2SCAN": {"cell_angstrom": [10.5, 10.5, 29.0], "elements": "Si O O O O O Si O O O O O Si Si O Si O O O Si O O O Si O Si Si Si O O Si Si O Si Si Si O O O Si Si O Si O O Si O O O O O Si O Si O O O O Si O Si O Si O O O O O O O O O O O O O O O Hf Hf O O O O O Hf Hf Hf Hf O O O O O O O Hf O Hf Hf O Hf O Hf Hf O O O O O Hf O O O O O O Hf O O O Hf O O Hf Hf O Hf O O Hf O Hf Hf O Hf O O O O O O Hf Hf Sn Li O Sn O O O O O O O O Sn O O Sn Sn O Li O Sn", "tags": "110111110011111110000100100001110110001000001000001010101010001011100111111222121221212111212211212222212221112112122112121111122212212211122211111111111111111111111", "positions_angstrom": [[9.772, 2.739, 11.483], [3.624, -0.012, 18.038], [5.498, 1.942, 7.866], [6.114, 8.441, 9.48], [9.723, -0.045, 13.348], [2.831, 6.527, 10.792], [2.011, 6.326, 9.409], [1.395, 8.014, 12.59], [8.62, 5.064, 6.767], [3.021, 6.167, 8.073], [3.907, 7.555, 13.086], [9.296, 4.068, 10.751], [6.0, 9.413, 10.764], [10.827, 3.142, 14.174], [6.864, 0.248, 10.681], [4.89, 0.828, 13.937], [8.219, 1.232, 15.84], [2.45, 4.68, 5.864], [6.457, 4.384, 8.096], [3.416, 8.642, 6.328], [3.221, 0.674, 7.506], [8.522, 5.904, 9.149], [1.993, 8.897, 7.124], [6.089, 3.212, 7.044], [9.608, 4.184, 14.366], [8.752, 9.887, 7.389], [2.376, 6.126, 6.558], [6.188, 8.374, 7.879], [5.011, 3.895, 6.041], [3.788, 1.56, 9.978], [2.566, 6.941, 12.36], [8.526, 8.916, 18.384], [9.232, 0.253, 6.089], [9.796, 5.416, 10.061], [2.114, 5.326, 14.765], [0.744, 7.982, 7.65], [3.233, 3.182, 7.859], [9.786, 8.64, 7.561], [1.132, 7.69, 9.19], [7.53, 5.58, 7.883], [8.826, 3.444, 6.668], [0.48, 1.343, 7.707], [0.002, 1.269, 6.147], [3.533, 9.895, 5.297], [0.811, 5.194, 9.431], [3.462, 3.5, 6.26], [7.404, 2.807, 6.197], [4.726, 8.61, 7.261], [8.807, 0.345, 8.708], [3.287, 2.171, 5.353], [6.464, 0.757, 13.492], [3.953, 1.818, 8.408], [2.003, 0.208, 11.425], [2.821, 0.724, 5.9], [7.227, 5.861, 12.518], [9.991, 2.781, 5.74], [8.405, 2.142, 12.12], [9.069, 2.975, 8.21], [4.233, 8.329, 14.525], [6.768, 6.92, 7.461], [9.789, 1.638, 8.767], [0.836, 6.633, 6.72], [3.562, 0.609, 11.296], [7.237, 9.408, 7.215], [4.44, 9.744, 11.063], [10.288, 1.735, 10.296], [0.454, 2.912, 12.543], [3.229, 7.18, 5.647], [1.272, 0.677, 5.386], [9.971, 6.501, 11.222], [1.055, 1.182, 17.52], [6.718, 8.578, 12.026], [5.04, 6.624, 17.544], [7.926, 6.092, 16.087], [7.35, 9.64, 19.204], [10.903, 5.117, 23.344], [2.846, 5.123, 23.384], [8.414, 3.375, 21.576], [3.486, 8.458, 17.793], [1.698, -0.133, 22.964], [5.5, 9.16, 17.29], [10.94, 3.366, 21.387], [2.847, 8.616, 23.384], [2.467, 6.624, 18.348], [5.648, 5.129, 23.325], [11.072, 0.085, 19.278], [4.278, 8.621, 21.849], [2.982, 1.87, 18.184], [8.547, 5.164, 18.002], [1.655, 8.856, 18.894], [5.649, 1.628, 23.327], [9.654, 8.49, 19.648], [10.94, 6.869, 21.388], [5.689, 6.873, 21.367], [9.732, 1.631, 19.802], [6.796, 3.658, 14.536], [9.531, 5.124, 21.872], [9.247, 9.138, 11.283], [9.53, 1.624, 21.871], [1.698, 6.869, 22.966], [8.416, 6.876, 21.576], [6.939, -0.123, 22.959], [5.648, 8.626, 23.323], [11.167, 7.041, 19.215], [1.7, 3.368, 22.966], [3.16, -0.131, 21.566], [5.688, 3.372, 21.371], [10.086, 6.735, 17.594], [2.036, 3.818, 18.255], [4.566, 5.067, 19.601], [6.94, 3.376, 22.959], [10.03, 5.184, 19.701], [7.169, 5.002, 19.578], [8.088, 5.126, 23.388], [6.991, 3.919, 17.393], [3.162, 3.372, 21.569], [10.903, 8.625, 23.343], [10.837, 3.241, 19.213], [3.452, 5.371, 15.664], [2.85, 1.618, 23.383], [4.465, 3.305, 17.608], [6.94, 6.876, 22.956], [1.844, 1.648, 19.778], [7.619, 7.28, 18.466], [5.938, 6.664, 19.415], [5.904, 3.332, 19.109], [5.75, 7.707, 14.722], [4.279, 1.621, 21.852], [8.091, 1.628, 23.394], [8.412, -0.122, 21.577], [6.67, 2.334, 16.132], [8.088, 8.628, 23.389], [4.278, 5.124, 21.851], [10.017, 7.564, 15.678], [3.16, 6.872, 21.564], [9.53, 8.627, 21.87], [9.665, 3.617, 17.677], [1.649, 3.797, 14.808], [4.536, 1.739, 19.735], [5.687, -0.126, 21.37], [10.908, 1.618, 23.34], [10.938, -0.135, 21.384], [7.982, 0.218, 12.362], [5.582, -0.074, 19.017], [8.458, 7.411, 12.034], [5.741, 7.012, 12.86], [10.845, 1.718, 14.846], [3.508, 5.084, 17.615], [4.109, 1.426, 12.606], [10.81, 9.301, 15.624], [6.419, 1.551, 18.115], [3.301, 8.182, 15.814], [4.91, 1.656, 15.304], [9.572, 10.185, 17.963], [4.25, 9.873, 14.114], [1.006, 6.375, 15.264], [6.588, 7.673, 16.511], [8.321, 8.687, 16.663], [4.63, 8.442, 19.658], [0.526, 9.675, 12.145], [7.967, 5.204, 14.263], [2.342, 5.579, 13.164], [6.752, 2.761, 12.9], [8.954, 7.218, 13.965], [10.055, 0.565, 16.161]]}, "run_times": ["melt and quench of 2 cells with the learned potential PET-MAD, 64 runs (165 atoms): 2,043 to 7,352 s each on 4 vCPUs (AMD EPYC, Intel Xeon).", "r²SCAN relaxation, 126 runs (165 atoms): 115 to 735 s each on 16 vCPUs (AMD EPYC, Intel Xeon).", "HSE06 single point, 3 runs (165 atoms): 440 to 572 s each on 16 vCPUs (AMD EPYC)."]}